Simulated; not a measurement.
{"formula": "SrCuScTe2S", "space_group": "Cmcm", "property": "elastic stiffness", "method": {"name": "r²SCAN, from the stresses under strains of about 1% with the atoms relaxed, at 0 K", "program": "dft", "known_error": "In our tests of r²SCAN on semiconductors and insulators without moments, the bulk modulus was typically 6% from the measured one (167 crystals), and the shear modulus 4%, mostly too high (57)."}, "notes": ["The constants are the independent ones, in Voigt's notation, with x along a and y in the plane of a and b.", "The first three moduli are a polycrystal's, as Hill's means of Reuss's and Voigt's bounds, and they give the sound speeds and the Debye temperature. The hydrostatic bulk modulus is a single crystal's, in the limit of zero pressure. The minimum conductivity is Cahill's estimate of what vibrations alone would carry in the same solid fully disordered, at high temperature, and isn't the crystal's.", "An elastically stable crystal can still have unstable vibrations.", "The values leave out spin–orbit coupling.", "The remaining notes are on the crystal's structure and ground state.", "r²SCAN puts Cu's and Ag's filled d levels too high, so such a compound's gap is typically 0.6 to 1.1 eV too narrow, and can close."], "structure": {"cell": {"a": 4.111, "b": 14.204, "c": 10.253}, "sites": [["Sr", "4c", 0, 0.2769, 0.25], ["Cu", "4c", 0, 0.5184, 0.25], ["Sc", "4a", 0, 0, 0], ["Te", "8f", 0, 0.3602, 0.5586], ["S", "4c", 0, 0.9373, 0.25]], "relaxed_in": "r²SCAN", "starting_structure": "a calculated one from the Open Quantum Materials Database"}, "values": {"bulk_modulus_GPa": 53.1, "shear_modulus_GPa": 32.9, "young_modulus_GPa": 81.9, "poisson_ratio": 0.24, "elastically_stable": true, "elastic_constants_GPa": {"C11": 106, "C12": 30.6, "C13": 26.1, "C22": 84.3, "C23": 33.6, "C33": 109, "C44": 32.0, "C55": 27.0, "C66": 38.1}, "density_g_per_cm3": 5.36, "hydrostatic_bulk_modulus_GPa": 52.9, "bulk_modulus_bounds_GPa": [52.9, 53.3], "shear_modulus_bounds_GPa": [32.5, 33.4], "universal_anisotropy_index": 0.14, "bulk_over_shear_modulus": 1.61, "young_moduli_along_x_y_z_GPa": [92.5, 68.8, 94.0], "linear_compressibilities_along_x_y_z_per_TPa": [5.95, 7.55, 5.4], "longitudinal_sound_speed_km_per_s": 4.25, "transverse_sound_speed_km_per_s": 2.48, "mean_sound_speed_km_per_s": 2.75, "debye_temperature_K": 280, "minimum_lattice_thermal_conductivity_W_per_m_K": 0.6}, "ground_state": {"method": "r²SCAN", "program": "dft", "energy_above_hull_meV_per_atom": 45, "magnetic_order": "none"}, "run_times": {"this_property": ["r²SCAN relaxation in a fixed cell for the elastic constants, 7 runs (12 atoms, 160 k-points): from 12 s (1 step) to 33 s (5 steps) on 16 vCPUs (AMD EPYC), summing to 2.9 min."]}}